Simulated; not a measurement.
{"formula": "Fe3Co5", "space_group": "Cmmm", "property": "electric field gradients and quadrupole couplings", "method": {"name": "r²SCAN", "program": "dft", "known_error": "In our tests on 74 crystals, none a known magnet or with a U, 83 quadrupole couplings lay typically 10% from the measured ones, but small ones can be far off, and in four salts with nearly degenerate d orbitals Fe's Mössbauer splittings were mostly 1.6 to 3 times too large."}, "notes": ["The gradients are for atoms at rest. Vzz is the tensor's principal value of largest size. A coupling is the size of eQVzz/h, for the isotope's tabulated quadrupole moment Q (Stone, IAEA, INDC(NDS)-0833, 2021). A site's number counts its element's sites in the structure's order.", "The gradients are those of the magnetic state, whose order, uneven filling of the orbitals or slight distortion can give a site a gradient or an asymmetry that the structure's symmetry forbids. Where it makes a site's atoms differ, the largest is given. An NQR line leaves out the hyperfine field of that order, which would split it.", "The remaining notes are on the crystal's structure and ground state.", "r²SCAN puts the magnetic metals Cr, Fe and Co too low in energy beside many of their compounds, so one that has been made can seem unstable, most of all where that element is among its competing phases.", "r²SCAN can give a metal moments that are too large, or that the real one lacks, and can choose the wrong order."], "caution": "Some of these results are doubtful; see the notes after them.", "values": {"sites": {"Fe1": {"Vzz_1e21_V_per_m2": 0.87, "asymmetry": 0.92}, "Fe2": {"Vzz_1e21_V_per_m2": -0.67, "asymmetry": 0.24}, "Co1": {"Vzz_1e21_V_per_m2": -0.3, "asymmetry": 0.53, "Vzz_axis": "along c", "isotope": "59Co", "quadrupole_coupling_size_MHz": 3.08, "highest_NQR_line_MHz": 0.64}, "Co2": {"Vzz_1e21_V_per_m2": 1.53, "asymmetry": 0.07, "Vzz_axis": "towards a neighbouring Co", "isotope": "59Co", "quadrupole_coupling_size_MHz": 15.5, "highest_NQR_line_MHz": 3.32}, "Co3": {"Vzz_1e21_V_per_m2": -0.7, "asymmetry": 0.84, "Vzz_axis": "along b", "isotope": "59Co", "quadrupole_coupling_size_MHz": 7.15, "highest_NQR_line_MHz": 1.42}}}, "structure": {"cell": {"a": 5.664, "b": 7.989, "c": 3.997}, "sites": [["Fe", "2a", 0, 0, 0], ["Fe", "4j", 0, 0.2508, 0.5], ["Co", "2b", 0.5, 0, 0], ["Co", "4e", 0.25, 0.25, 0], ["Co", "4h", 0.2494, 0, 0.5]], "relaxed_in": "r²SCAN", "starting_structure": "a calculated one from the Alexandria database"}, "ground_state": {"method": "r²SCAN", "program": "dft", "energy_above_hull_meV_per_atom": 15, "magnetic_order": "ferromagnetic"}, "notes_on_the_results": {"notes": ["At Co1, a coarser mesh of k-points changes the gradient by 14%.", "At Co3, a coarser mesh of k-points changes the gradient by 6%.", "By Löwdin's projections, Co1's d orbitals hold 7.69 electrons, and dxy + dx²−y² − (dxz + dyz)/2 − dz² is −0.01, with z along the axis of Vzz; Co2's d orbitals hold 7.76 electrons, and dxy + dx²−y² − (dxz + dyz)/2 − dz² is +0.06, with z along the axis of Vzz; Co3's d orbitals hold 7.76 electrons, and dxy + dx²−y² − (dxz + dyz)/2 − dz² is −0.03, with z along the axis of Vzz. These counts move charge from anions to cations, so they compare only between sites with like neighbours, and to about 0.03 electron. A positive imbalance makes Vzz more positive, but uneven p orbitals, which aren't counted, often outweigh it.", "At Fe1 and Fe2, a coarser mesh of k-points may change the gradient by up to a quarter, or by 0.04 × 10²¹ V/m² where it is small.", "Where the asymmetry is near 1, Vzz's sign and axis say little."]}, "run_times": {"this_property": ["r²SCAN single point with electric field gradients, 2 runs (8 atoms, spin-polarised): 69 s (1,936 k-points) and 2.5 min (4,752 k-points) on 16 vCPUs (AMD EPYC).", "r²SCAN single point (8 atoms, 1,000 k-points, spin-polarised): 48 s on 16 vCPUs (AMD EPYC).", "Together these used 72 vCPU-minutes."]}}